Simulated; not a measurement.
{"formula": "Na17Ba14CaN6", "space_group": "P-1", "property": "orbital make-up of the electronic states", "method": {"name": "r²SCAN, with Löwdin's projections of the states", "program": "our DFT code", "known_error": "In our tests on 61 crystals, our DFT code and VASP agreed within 0.05 eV on a centre and 1 point on a share nine times in ten, but another choice of orbitals often changes a share by 10 to 60% of itself, and typically moves a centre by 0.1 eV, or by 0.3 for an early metal's d and 0.7 for a metal's p."}, "notes": ["Our DFT code projects the states on free atoms' orbitals, made orthogonal by Löwdin's method, and our own script averages over energy, so counts and shares are approximate."], "caution": "The crystal's structure or ground state is in some doubt; see the notes after the results.", "values": {"filled_shells": null, "shares_at_the_fermi_level_percent": null}, "structure": {"cell": {"a": 11.222, "b": 11.984, "c": 13.642, "alpha": 67.08, "beta": 68.48, "gamma": 79.41}, "sites": [["Na", "1a", 0, 0, 0], ["Na", "2i", 0.045, 0.8187, 0.8044], ["Na", "2i", 0.0991, 0.3582, 0.515], ["Na", "2i", 0.1261, 0.893, 0.266], ["Na", "2i", 0.1488, 0.0298, 0.5029], ["Na", "2i", 0.163, 0.6909, 0.5562], ["Na", "2i", 0.2345, 0.0983, 0.7074], ["Na", "2i", 0.3634, 0.4059, 0.6026], ["Na", "2i", 0.4155, 0.9056, 0.3138], ["Ba", "2i", 0.0407, 0.6163, 0.173], ["Ba", "2i", 0.2664, 0.5216, 0.9046], ["Ba", "2i", 0.2804, 0.3129, 0.1943], ["Ba", "2i", 0.3359, 0.1635, 0.9622], ["Ba", "2i", 0.3744, 0.7777, 0.9453], ["Ba", "2i", 0.3909, 0.5712, 0.2297], ["Ba", "2i", 0.4765, 0.7845, 0.6226], ["Ca", "1e", 0.5, 0.5, 0], ["N", "2i", 0.2681, 0.5607, 0.0917], ["N", "2i", 0.4239, 0.3277, 0.9763], ["N", "2i", 0.4876, 0.6414, 0.8077]], "relaxed_in": "r²SCAN", "starting_structure": "a calculated one from the Materials Project"}, "ground_state": {"method": "r²SCAN", "program": "our DFT code", "energy_above_hull_meV_per_atom": 0, "magnetic_order": "ferromagnetic", "kind_of_order_is_decided_in_this_method": false}, "notes_on_the_results": {"notes": ["A run for this analysis departs from the ground state's: a moment differs by 1.27 μB. So one of the two isn't converged, or they are in different states. For that reason its figures, which follow, don't count as the crystal's values. Filled states per atom, of the shells that this analysis covers, with their centre, and in brackets their mean energies around the 10% and the 90% mark: Ba 5p, 6.0 electrons at −14.07 eV (−14.90 to −13.08); N 2p, 4.7 electrons at −1.98 eV (−2.35 to −1.53). Energies are from the Fermi level, and states are counted down to −12 eV, or −17 for Ba 5p. A shell may have gaps between its marks, and a little weight in a distant band can pull either one far out.", "A run for this analysis departs from the ground state's: a moment differs by 1.27 μB. So one of the two isn't converged, or they are in different states. For that reason its figures, which follow, don't count as the crystal's values. States at the Fermi level, per eV and per atom of each element: Ba 5d 0.413, Ca 3d 0.017 and N 2p 0.083. So the states there are 38% Ba 5d, 3% N 2p and 59% in other orbitals. The d shell of Ba is wide enough to take in part of its neighbours' states, so its share can be too high. All the states, of both spins, per eV and atom: 0.401 at the Fermi level. Below it they average 0.505 over 0.3 eV and 0.397 over 1.5 eV, and above it 0.494 and 0.732. Within 1.5 eV of the Fermi level, and averaged over about 0.1 eV, that density is highest (0.96) at the upper end of that range. It is lowest (0.31) at −1.25 eV.", "The remaining notes are on the crystal's structure and ground state.", "The magnetic order is undecided, since a rougher run with opposed spins, which are slight within the atomic spheres, ended near or below parallel spins and wasn't followed up. DFT often gives a metal weak moments that the real one lacks, so this one's may not be real."]}, "run_times": {"this_property": ["Our DFT code, r²SCAN single point with density of states, 2 runs (38 atoms, 48 k-points, 252-point k-mesh for the density of states, spin-polarised): 38 to 46 min each on 16 vCPUs (AMD EPYC).", "Our DFT code, r²SCAN single point with density of states, 2 runs (38 atoms, 5×5×5 k-mesh, 252-point k-mesh for the density of states, spin-polarised): 40 to 48 min each on 32 vCPUs (AMD EPYC).", "Together these used 69 vCPU-hours.", "Of these, the runs added for the analysis of the shells (methods run: r²SCAN) used 31 vCPU-hours.", "Of these, the runs added for the analysis of the Fermi level (methods run: r²SCAN) used 38 vCPU-hours.", "A calculation may also rest on runs that weren't added for it."]}}